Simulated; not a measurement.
{"formula": "Ti3SnO8", "space_group": "P2", "property": "barrier to an ion's migration", "of": {"ion": "O", "charge": -2, "mechanism": "vacancy", "path": "the easiest"}, "method": {"name": "r²SCAN in a supercell, on paths from nudged elastic bands in the learned potential PET-MAD", "program": "The DFT code, with UPET 0.3.1 and ASE 3.30 for the paths", "known_error": "For doubly charged ions in crystals without moments we have compared only four barriers with measurements, which plain r²SCAN missed by 0.1 to 0.3 eV, three of them too low."}, "notes": ["The barrier is the least energy, above the lowest form of one isolated vacancy, at which the hops that were found join into an endless path. The energy to make the vacancy, its binding to other defects, and zero-point motion are left out.", "The supercell has 48 atoms and repeats every 8.8 Å, with the crystal's lattice held. The vacancy is made by removing O²⁻, against a uniform background charge, so no polaron goes with it.", "The potential's own figures come from structures that the learned potential PET-MAD relaxed and DFT didn't. The potential was trained on r²SCAN, and has no notion of charge.", "The limiting hop is that of DFT's path, and needn't be the one that sets the potential's own barrier.", "Within one search, any second potential only recalculates the energies, with no atom moved, and its figures aren't given here.", "An element's sites are numbered in the order in which the structure lists them.", "The search follows a limited number of forms and hops, and can miss a lower path.", "Fixed settings of the search for hops, unless a run says otherwise: BFGS relaxes the defect's forms to 0.015 eV/Å or for 150 steps, whichever comes first. Each hop is first relaxed halfway along, in up to 5 of the roomiest ways past the atoms in between. Only hops that may bear on a barrier, and a few more, get a band, by one of those ways. Another way gets one only if its middle lies below that band's top, so a lower way can be missed. A band starts with 5 to 9 images between its ends, and has springs of 1 eV/Å² and the improved tangent. FIRE moves it to 0.3 eV/Å or for 25 steps, and then, with its top image climbing and looser limits for the others, to 0.04 eV/Å or for 80 steps. A band that passes a resting place is split there. A top image that hasn't settled is then moved on its own, by BFGS. A hop is given up if its ends relax to other places, if over 0.12 eV/Å is left on its top image, or if an atom jumps over 2.2 Å between images. In a larger cell BFGS relaxes each form and saddle to 0.01 eV/Å or for 110 steps, with a saddle kept from moving along its unstable mode, or along its band if none is found. It counts as lost there if its fastest atom's distance to one of its 4 nearest neighbours changes by over 0.3 Å. Any band still running 120 minutes into the search is stopped, and so is any relaxation at 180 minutes.", "Fixed settings of the denser bands in PET-MAD: up to 12 hops that still have no saddle, and may decide the easiest path or the barrier that was asked for, get such bands from two starts, and keep the lower. Those have 7 to 35 images between their ends, whatever number the run has set, and springs of 5 eV/Å². FIRE moves them whole for up to 250 steps, and only then do their top images climb, by BFGS. They are given up 220 minutes into the search, and in this potential the search's other two limits on time are 180 minutes longer than usual.", "Fixed settings of DFT's correction of a hop: it takes up to 10 quasi-Newton steps, which start from the potential's force constants and move no atom over 0.2 Å. They end once the next is predicted to change the energy by under 0.02 eV, or 0.06 after the last that is allowed, and that change is added. A saddle whose first forces reach 0.15 eV/Å (rms) is also tested by a step off it, if any step is left.", "The values leave out spin–orbit coupling.", "The remaining notes are on the crystal's structure and ground state.", "The gap in r²SCAN is typically 20 to 30% too narrow, by our tests."], "caution": "Some of these results are doubtful; see the notes after them.", "values": {"barrier_eV": 1.37, "path_crosses_the_crystal": "along c", "hops_calculated_in_DFT": [{"between": "O2 and O1", "length_Å": 2.54, "saddle_above_the_lowest_form_eV": 1.08}, {"between": "O2 and O1", "length_Å": 2.77, "direction": "along ⟨012⟩", "saddle_above_the_lowest_form_eV": 1.29}, {"between": "O3 and O4", "length_Å": 2.65, "saddle_above_the_lowest_form_eV": 1.35}, {"between": "O2 and O1", "length_Å": 2.79, "direction": "along ⟨012⟩", "saddle_above_the_lowest_form_eV": 1.37}, {"between": "O3 and O4", "length_Å": 2.9, "direction": "along ⟨012⟩", "saddle_above_the_lowest_form_eV": 1.41}, {"between": "O2 and O3", "length_Å": 2.78, "saddle_above_the_lowest_form_eV": 1.47}, {"between": "O2 and O3", "length_Å": 2.82, "saddle_above_the_lowest_form_eV": 1.47}, {"between": "O3 and O3", "length_Å": 2.66, "direction": "in the ac plane", "saddle_above_the_lowest_form_eV": 1.5}, {"between": "O1 and O1", "length_Å": 2.66, "direction": "in the ac plane", "saddle_above_the_lowest_form_eV": 1.56}, {"between": "O3 and O4", "length_Å": 2.73, "direction": "along ⟨012⟩", "saddle_above_the_lowest_form_eV": 1.58}, {"between": "O2 and O4", "length_Å": 2.81, "saddle_above_the_lowest_form_eV": 1.59}, {"between": "O3 and O1", "length_Å": 2.85, "saddle_above_the_lowest_form_eV": 1.68}, {"between": "O2 and O4", "length_Å": 2.89, "saddle_above_the_lowest_form_eV": 1.74}, {"between": "O2 and O1", "length_Å": 2.91, "saddle_above_the_lowest_form_eV": 1.75}, {"between": "O2 and O4", "length_Å": 2.88, "saddle_above_the_lowest_form_eV": 1.75}, {"between": "O3 and O1", "length_Å": 3.04, "saddle_above_the_lowest_form_eV": 1.79}, {"between": "O4 and O1", "length_Å": 2.72, "saddle_above_the_lowest_form_eV": 1.86}, {"between": "O3 and O1", "length_Å": 2.85, "saddle_above_the_lowest_form_eV": 2.0}, {"between": "O4 and O1", "length_Å": 2.89, "saddle_above_the_lowest_form_eV": 2.08}], "energy_above_the_lowest_form_eV": {"O2": 0.0, "O3": 0.11, "O4": 0.31, "O1": 0.31}, "neighbours_of_the_moving_ion": {"at_the_limiting_saddle": "1 Ti at 1.83 Å and 1 Sn at 2.08 Å", "nearest_other_atom_there": "O at 2.42 Å", "nearest_Ti_there_had_they_not_moved": "1.68 Å", "nearest_Ti_when_it_is_on_its_lattice_site": "2 at 1.94 to 2.02 Å"}, "by_the_learned_potential_alone": {"barrier_without_size_correction_eV": null, "energies_along_the_limiting_hop_without_size_correction_eV": [0.66, 1.18, 1.81, 2.02, 1.85, 0.85, 0.0], "limiting_hop_bows_by_Å": 0.3}}, "structure": {"cell": {"a": 4.599, "b": 5.589, "c": 4.97, "beta": 90.49}, "sites": [["Ti", "1a", 0, 0, 0], ["Ti", "1b", 0, 0.658, 0.5], ["Ti", "1c", 0.5, 0.5131, 0], ["Sn", "1d", 0.5, 0.1578, 0.5], ["O", "2e", 0.2188, 0.9296, 0.6772], ["O", "2e", 0.2324, 0.7054, 0.175], ["O", "2e", 0.2651, 0.2091, 0.155], ["O", "2e", 0.2694, 0.4453, 0.6739]], "relaxed_in": "r²SCAN", "starting_structure": "a calculated one from the Alexandria database"}, "ground_state": {"method": "r²SCAN", "program": "dft", "energy_above_hull_meV_per_atom": 23, "magnetic_order": "none"}, "notes_on_the_results": {"notes": ["As the potential relaxes it in this supercell, without DFT, the vacancy is lowest at O1. It is 0.40 eV higher at O3, 0.66 eV higher at O2 and 0.85 eV higher at O4. As DFT relaxed O1, an atom moved 0.9 Å, so its energy may be another form's.", "The potential's figures are counted from its own lowest form, which it puts 0.66 eV below the one that is lowest in r²SCAN.", "The barrier isn't corrected for the strain between the defect and its periodic copies, which is often worth 0.1 eV. The potential's correction, from a cell of 288 atoms (15.0 Å), wasn't applied, since the potential misses r²SCAN's energy for a form or saddle here by over 0.2 eV. With the larger cell's energies, the potential's own barrier would go from 1.93 to 1.36 eV. No elastic band was run there, and its forms and saddles were only relaxed again, so one of them may have turned into another. By a sum over point charges, the charge's interaction with its copies makes the barrier too high by about 0.9 eV divided by the static permittivity, which wasn't calculated.", "On the potential's vacancy and saddle, r²SCAN found forces of 0.17 eV/Å (rms). Relaxing them in r²SCAN moved atoms by up to 0.12 Å. That took 1 step for the vacancy and 1 step for the saddle.", "Of 40 candidate hops, the potential has a finished band for 21. With no correction for the cell's size, it has the limiting hop's top at 2.02 eV. The lowest hops that this calculation left to the potential are one from O4 to O4, of 2.75 Å in the ac plane, with its top at 2.68 eV; one from O3 to O1, of 2.96 Å, at 2.77 eV. Those with no finished band include one from O4 to O4, of 3.01 Å in the ac plane, whose roughly relaxed middle lies at 2.78 eV.", "Joining hops into one network in all three directions takes 1.47 eV, by a calculation that rests partly on structures which only the potential relaxed.", "The potential's own barrier has no value, since the vacancy's forms shift against each other by 2.06 eV between supercells of 48 and 288 atoms. Taken as they stand, its energies give 1.93 eV in this supercell."]}, "run_times": {"this_property": ["The learned potential PET-MAD, relaxations and nudged elastic bands for a vacancy's hops, then single points of the smaller cell in PET-OMat (47 atoms, at least 21 paths, minima and saddles relaxed again with 287 atoms): 29 min on 16 vCPUs (AMD EPYC).", "The learned potential PET-MAD, finite-difference Hessian to precondition DFT's steps, 23 runs (47 atoms): 34 to 54 s each on 4 vCPUs (AMD EPYC), summing to 16 min.", "r²SCAN single point, 104 runs (47 atoms, 1 k-point, charged cell): 7 to 13 s each on 4 vCPUs (AMD EPYC), summing to 17 min.", "Together these used 10 vCPU-hours."]}}